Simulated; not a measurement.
{"material": "amorphous SiO₂/largely crystalline HfO₂ with an oxide layer of Zr, at 10.9×10¹⁴ cations/cm²", "family": "thinner and thicker dipole layers between amorphous silica and largely crystalline hafnia", "design": {"dopant": "Zr", "codopant": null, "share": 50, "cations": 12}, "added_cations_1e14_per_cm2": {"Zr": 10.88}, "method": "Learned potentials made this structure. NEP89 quenched the two films, and PET-MAD relaxed them, and then, with every mass set to 25 u, melted the middle of the stack at 5000 K, held it at 3200 K for 4.5 ps, cooled it to 1400 K in 9 ps and then to 100 K, and relaxed it. r²SCAN at 500 eV (PAW, Γ point, dipole correction) then relaxed it for up to 12 steps, towards 0.12 eV/Å. Atoms tagged 0 stayed where the potentials put them, and those tagged 2 moved as one body. The undoped stacks' and crystalline oxides' values were calculated beforehand in the DFT code, with the same PAW files. A threshold shift is the vacuum step of a blank, which is the same stack with a layer of HfO₂, less this stack's. The blank's layer has as many cations as this one. What HSE06 adds to the blank is taken from a blank with eight. No cell was tested for whether bonds still join the silica to the hafnia.", "check_against_measurements": "At this dose the method failed its check. With La, Al and Y, mean shifts from the blank were 0.37 V off, where predicting no shift gives 0.29, though the three came out in the measured order. From the stack with no layer, which wasn't the check's zero, they were 0.20 V off. The measured values were interpolated or scaled from other doses, and the other elements and quantities are unchecked at this one. No measured shift was compared for Zr.", "limits": "There is no silicon channel, gate metal or fixed charge, and the layer was put at the interface by hand. The potentials have no explicit long-range electrostatics. PET-MAD's energies favour large dipoles more than r²SCAN's do, so it probably exaggerates differences between layers. The slab's free faces can set its gap. The melt's height is fixed by an assumed volume for each oxide, which the added thickness mostly repeats.", "note": "This is one small glass. Its step scatters from glass to glass by 0.6 to 1.2 V, depending on the layer, so only the mean of many is a prediction. A state's shares are as the DFT code divides it among the atoms, and another division would give other shares.", "zero_of_the_shifts": "The blank only adds HfO₂ to HfO₂, which should shift nothing, yet its vacuum step lies 0.41 ± 0.05 V from that of the stack with no layer, for an unknown cause. So the zero of these shifts is unsure by about that much, and those from the blank were mostly more negative than the measured ones. This layer's mean shift is negative from the blank and positive from the stack with no layer, so the calculation doesn't show which way it moves a threshold.", "threshold_shift_of_all_cells_V": {"mean": -0.118, "standard_error": 0.066, "cells": 128, "mean_from_the_stack_with_no_layer": 0.292}, "r2SCAN": {"vacuum_step_hafnia_less_silica_eV": -1.705, "slab_gap_eV": 4.246, "highest_filled_state_shares": {"Si": 0.0, "O": 0.95, "Hf": 0.01, "Zr": 0.03}, "lowest_empty_state_shares": {"Si": 0.0, "O": 0.37, "Hf": 0.24, "Zr": 0.39}, "threshold_shift_V": -0.41, "largest_force_left_eV_per_angstrom": 0.431, "dopants": {"Zr": {"effective_coordination_number": 5.28, "oxygen_bond_angstrom": 2.083, "share_of_its_oxygens_on_Si": 0.29, "share_of_its_oxygens_on_Hf": 0.46}}, "Si_O_Si_bridges": 43, "oxygens_on_one_Si": 11, "O_O_bonds": 0}, "structure_from_the_learned_potentials": {"cell_angstrom": [10.5, 10.5, 31.0], "elements": "Si O Si O Si O Si Si O O O Si O Si O O O Si O O O O Si O Si O O O O Si O O O O O O Si Si Si Si Si O O O O O Si O O O O O O O O O Si O O O Si Si O O O Si O Si O O Si Si O O Hf Hf O O Hf O Hf O O O O Hf Hf O Hf O Hf O O Hf O O O O O Hf O Hf O O O O Hf O O O O Hf O O Hf O O Hf Hf O O Hf O Hf Hf O Hf O O O Hf O O O Hf O O O O O O Hf Hf O Zr Zr O O Zr O O O Zr Zr O O O O O O O Zr O Zr O O Zr O Zr O O O O O O O O Zr Zr Zr", "tags": "010100001111110111111101100110010010111010000111100000100001010011010010121221122121122112221112211121211111221211112211122212121221221222121222111111111111111111111111111111111111", "positions_angstrom": [[3.743, 9.258, 7.559], [4.742, 3.992, 11.156], [0.996, 9.025, 6.717], [3.548, 1.72, 11.094], [5.669, 6.847, 7.725], [3.729, 0.395, 7.772], [1.188, 6.043, 6.398], [9.689, 3.949, 6.166], [7.672, 7.342, 11.344], [5.058, 2.958, 16.121], [9.119, 4.727, 12.241], [8.771, 1.412, 9.683], [1.067, 7.946, 10.6], [1.646, 4.471, 10.997], [6.398, 7.084, 9.15], [4.775, 5.632, 16.059], [4.62, 4.025, 13.821], [6.854, 7.098, 12.755], [0.244, 4.669, 10.225], [9.355, 0.618, 11.068], [5.763, 5.926, 12.54], [1.479, 3.632, 12.354], [3.985, 4.706, 6.519], [9.82, 10.168, 13.688], [4.28, 4.174, 15.407], [5.349, 4.508, 5.594], [6.988, 3.467, 7.427], [8.634, 2.852, 10.408], [3.562, 10.266, 12.674], [10.188, 5.199, 8.832], [9.614, 4.097, 7.794], [0.878, 10.087, 15.815], [8.946, 6.193, 9.117], [3.477, 3.138, 6.758], [2.213, 5.894, 11.539], [4.702, 2.614, 8.839], [5.494, 4.343, 12.52], [9.399, 5.851, 13.375], [3.934, 2.996, 10.21], [4.295, 1.884, 7.455], [7.991, 3.925, 11.408], [2.595, 9.152, 6.41], [4.532, 5.652, 7.77], [8.241, 4.316, 5.461], [0.747, 9.041, 8.328], [2.57, 3.795, 9.86], [1.398, 7.208, 11.983], [10.494, 6.931, 12.803], [2.17, 8.072, 13.09], [8.18, 1.117, 6.423], [0.695, 7.567, 6.051], [9.844, 1.242, 8.432], [0.072, 10.287, 6.229], [0.232, 5.026, 5.58], [1.998, 10.339, 10.339], [2.716, 5.594, 5.994], [6.854, 4.629, 6.276], [5.634, 1.477, 6.642], [7.288, 1.22, 8.834], [6.876, 3.44, 12.498], [9.772, 1.103, 6.781], [10.12, 0.793, 12.557], [5.046, 8.304, 7.222], [3.22, 8.6, 8.952], [7.194, 4.929, 10.428], [7.597, 6.428, 9.992], [6.85, 6.189, 6.786], [1.758, 8.963, 9.572], [0.929, 5.877, 8.009], [10.278, 2.436, 5.982], [2.61, 0.545, 11.651], [7.044, 1.832, 7.338], [9.13, 3.04, 19.72], [2.99, 2.998, 23.526], [7.827, 9.824, 21.461], [1.741, 6.49, 25.112], [5.844, 4.744, 25.536], [1.6, 4.706, 21.577], [2.772, 10.036, 21.406], [0.594, 4.741, 25.539], [1.741, 2.992, 25.112], [2.456, 1.444, 17.744], [8.239, 2.991, 23.527], [9.377, 1.394, 21.835], [1.242, 0.961, 12.425], [9.653, 8.24, 24.008], [6.991, 2.992, 25.113], [4.189, 9.998, 19.935], [2.739, 2.991, 21.389], [0.597, 8.241, 25.533], [4.403, 8.244, 24.008], [5.518, 9.994, 23.723], [6.493, 4.476, 18.197], [5.402, 4.685, 20.174], [1.567, 1.306, 21.552], [0.596, 1.242, 25.535], [8.238, 6.495, 23.526], [1.23, 3.028, 19.659], [9.366, 4.704, 21.8], [5.268, 8.161, 20.023], [3.037, 4.746, 25.485], [7.942, 6.479, 21.369], [0.267, 6.489, 23.723], [1.255, 6.512, 19.88], [4.098, 8.231, 21.816], [1.612, 8.299, 21.619], [0.024, 1.3, 20.15], [9.275, 6.478, 19.819], [0.269, 2.992, 23.722], [2.988, 9.992, 23.525], [9.692, 7.79, 15.371], [9.654, 4.74, 24.009], [4.134, 4.699, 21.865], [6.726, 8.128, 21.642], [1.509, 10.214, 17.76], [7.876, 7.812, 17.487], [8.288, 1.246, 25.484], [1.74, 9.991, 25.11], [0.142, 8.211, 20.207], [10.227, 8.538, 18.151], [9.824, 2.099, 13.593], [9.654, 1.243, 24.009], [5.846, 1.242, 25.538], [6.99, 6.493, 25.111], [7.945, 2.964, 21.45], [3.038, 8.242, 25.483], [2.713, 6.492, 21.413], [3.038, 1.244, 25.478], [9.343, 8.174, 21.841], [8.285, 4.744, 25.481], [4.403, 4.744, 24.009], [6.808, 1.044, 21.494], [8.289, 8.243, 25.485], [8.238, 9.994, 23.527], [0.12, 4.811, 20.129], [5.517, 2.993, 23.724], [2.988, 6.493, 23.526], [5.846, 8.245, 25.535], [2.777, 4.977, 17.864], [0.265, 9.991, 23.723], [6.826, 4.798, 21.646], [4.406, 1.242, 24.007], [6.992, 9.993, 25.114], [5.517, 6.494, 23.721], [8.37, 3.737, 17.722], [8.36, 9.665, 18.111], [0.466, 2.508, 15.97], [10.201, 5.057, 14.552], [1.032, 8.276, 14.838], [2.487, 8.533, 18.139], [8.24, 5.439, 16.657], [3.206, 8.256, 15.445], [9.702, 0.892, 15.502], [6.453, 6.334, 17.411], [7.994, 6.528, 13.78], [4.062, 2.985, 19.849], [1.271, 6.819, 16.301], [6.563, 6.478, 19.68], [10.099, 0.75, 17.982], [2.622, 3.897, 15.423], [8.058, 10.453, 16.253], [3.164, 6.938, 17.209], [6.847, 9.51, 19.566], [1.767, 3.341, 17.523], [6.029, 8.318, 13.37], [6.519, 2.959, 20.073], [6.255, 1.37, 16.247], [4.052, 6.404, 19.931], [0.856, 3.503, 14.226], [6.191, 1.047, 18.134], [5.231, 0.052, 15.192], [8.128, 2.465, 16.243], [5.051, 7.7, 17.891], [9.254, 10.022, 20.056], [4.092, 1.264, 21.857], [10.364, 4.599, 17.949], [1.255, 10.098, 19.85], [9.792, 6.777, 17.012], [5.34, 1.284, 20.005], [4.39, 9.187, 14.097]]}, "structure_after_r2SCAN": {"cell_angstrom": [10.5, 10.5, 31.0], "elements": "Si O Si O Si O Si Si O O O Si O Si O O O Si O O O O Si O Si O O O O Si O O O O O O Si Si Si Si Si O O O O O Si O O O O O O O O O Si O O O Si Si O O O Si O Si O O Si Si O O Hf Hf O O Hf O Hf O O O O Hf Hf O Hf O Hf O O Hf O O O O O Hf O Hf O O O O Hf O O O O Hf O O Hf O O Hf Hf O O Hf O Hf Hf O Hf O O O Hf O O O Hf O O O O O O Hf Hf O Zr Zr O O Zr O O O Zr Zr O O O O O O O Zr O Zr O O Zr O Zr O O O O O O O O Zr Zr Zr", "tags": "010100001111110111111101100110010010111010000111100000100001010011010010121221122121122112221112211121211111221211112211122212121221221222121222111111111111111111111111111111111111", "positions_angstrom": [[3.743, 9.258, 7.559], [4.64, 3.92, 11.06], [0.996, 9.025, 6.717], [3.541, 1.559, 11.101], [5.669, 6.847, 7.725], [3.729, 0.395, 7.772], [1.188, 6.043, 6.398], [9.689, 3.949, 6.166], [7.632, 7.223, 11.35], [4.979, 2.297, 15.807], [9.094, 4.653, 12.275], [8.752, 1.363, 9.651], [1.042, 7.793, 10.545], [1.621, 4.306, 10.902], [6.398, 7.084, 9.15], [4.578, 4.945, 15.981], [4.501, 3.688, 13.648], [6.78, 6.898, 12.71], [0.205, 4.619, 10.211], [9.288, 0.396, 10.905], [5.632, 5.764, 12.515], [1.451, 3.543, 12.289], [3.985, 4.706, 6.519], [9.721, 9.812, 13.408], [4.139, 3.536, 15.211], [5.349, 4.508, 5.594], [6.988, 3.467, 7.427], [8.688, 2.751, 10.468], [3.419, 10.128, 12.749], [10.188, 5.199, 8.832], [9.614, 4.097, 7.794], [0.726, 9.294, 15.546], [8.946, 6.193, 9.117], [3.477, 3.138, 6.758], [2.308, 5.714, 11.305], [4.702, 2.614, 8.839], [5.418, 4.171, 12.431], [9.387, 5.682, 13.571], [3.865, 2.845, 10.192], [4.295, 1.884, 7.455], [8.0, 3.86, 11.412], [2.595, 9.152, 6.41], [4.532, 5.652, 7.77], [8.241, 4.316, 5.461], [0.747, 9.041, 8.328], [2.442, 3.502, 9.777], [1.457, 6.956, 11.846], [10.688, 6.562, 12.85], [2.306, 7.78, 12.936], [8.18, 1.117, 6.423], [0.695, 7.567, 6.051], [9.844, 1.242, 8.432], [0.072, 10.287, 6.229], [0.232, 5.026, 5.58], [1.891, 10.215, 10.425], [2.716, 5.594, 5.994], [6.854, 4.629, 6.276], [5.634, 1.477, 6.642], [7.288, 1.22, 8.834], [6.817, 3.319, 12.4], [9.772, 1.103, 6.781], [9.987, 0.538, 12.391], [5.046, 8.304, 7.222], [3.22, 8.6, 8.952], [7.216, 4.839, 10.376], [7.582, 6.359, 9.976], [6.85, 6.189, 6.786], [1.737, 8.88, 9.576], [0.929, 5.877, 8.009], [10.278, 2.436, 5.982], [2.543, 0.445, 11.705], [7.044, 1.832, 7.338], [8.903, 2.293, 19.377], [2.747, 2.25, 23.169], [7.625, 9.082, 21.101], [1.498, 5.741, 24.755], [5.602, 3.996, 25.179], [1.38, 3.97, 21.239], [2.56, 9.294, 21.061], [0.352, 3.992, 25.182], [1.499, 2.244, 24.755], [2.334, 0.644, 17.492], [7.996, 2.243, 23.169], [9.141, 0.64, 21.487], [1.127, 0.936, 12.426], [9.41, 7.492, 23.651], [6.748, 2.244, 24.756], [4.016, 9.285, 19.629], [2.506, 2.242, 21.034], [0.354, 7.492, 25.176], [4.161, 7.496, 23.651], [5.276, 9.245, 23.366], [6.37, 3.752, 17.901], [5.195, 3.95, 19.825], [1.339, 0.559, 21.238], [0.354, 0.494, 25.178], [7.996, 5.747, 23.169], [1.004, 2.261, 19.357], [9.14, 3.955, 21.451], [5.082, 7.467, 19.675], [2.795, 3.997, 25.127], [7.716, 5.75, 21.022], [0.024, 5.74, 23.366], [1.052, 5.768, 19.529], [3.872, 7.462, 21.454], [1.394, 7.552, 21.282], [-0.191, 0.55, 19.823], [9.075, 5.737, 19.47], [0.026, 2.244, 23.365], [2.745, 9.243, 23.168], [9.691, 6.891, 15.015], [9.411, 3.992, 23.652], [3.906, 4.003, 21.482], [6.507, 7.402, 21.329], [1.378, 9.421, 17.482], [7.794, 7.069, 17.152], [8.046, 0.497, 25.127], [1.497, 9.242, 24.752], [-0.057, 7.475, 19.873], [10.104, 7.799, 17.815], [9.538, 1.768, 13.405], [9.411, 0.494, 23.651], [5.603, 0.494, 25.181], [6.747, 5.745, 24.754], [7.722, 2.228, 21.106], [2.796, 7.494, 25.126], [2.508, 5.756, 21.042], [2.795, 0.496, 25.12], [9.121, 7.432, 21.488], [8.042, 3.995, 25.124], [4.161, 3.995, 23.652], [6.588, 0.288, 21.126], [8.046, 7.495, 25.127], [7.995, 9.246, 23.17], [-0.085, 4.068, 19.808], [5.275, 2.244, 23.367], [2.746, 5.744, 23.169], [5.604, 7.497, 25.178], [2.636, 4.14, 17.719], [0.022, 9.243, 23.365], [6.603, 4.076, 21.313], [4.163, 0.494, 23.65], [6.749, 9.244, 24.756], [5.275, 5.746, 23.364], [8.219, 3.018, 17.4], [8.198, 8.93, 17.759], [0.363, 1.815, 15.722], [10.114, 4.516, 14.532], [1.137, 7.505, 14.702], [2.371, 7.812, 18.015], [8.089, 4.718, 16.349], [3.126, 7.541, 15.315], [9.567, 0.266, 15.275], [6.33, 5.634, 17.128], [7.851, 6.255, 13.732], [3.834, 2.235, 19.504], [1.226, 6.075, 16.21], [6.351, 5.747, 19.373], [9.944, 0.002, 17.643], [2.513, 3.185, 15.233], [7.901, 9.742, 15.928], [3.048, 6.13, 17.218], [6.689, 8.722, 19.209], [1.661, 2.532, 17.257], [5.951, 8.153, 13.253], [6.266, 2.248, 19.79], [6.118, 0.668, 15.991], [3.805, 5.711, 19.476], [0.687, 2.957, 13.997], [6.156, 0.385, 17.886], [4.864, -0.615, 15.254], [8.023, 1.75, 15.927], [4.96, 7.047, 17.602], [9.066, 9.28, 19.708], [3.86, 0.537, 21.514], [10.194, 3.896, 17.654], [1.042, 9.367, 19.551], [9.71, 5.952, 16.776], [5.118, 0.57, 19.673], [4.154, 8.674, 13.924]]}, "run_times": ["melt and quench of 2 cells with the learned potential PET-MAD, 64 runs (180 atoms): 3,702 to 5,894 s each on 4 vCPUs (AMD EPYC, Intel Xeon).", "r²SCAN relaxation, 128 runs (180 atoms): 91 to 1,520 s each on 16 vCPUs (AMD EPYC, Intel Xeon).", "HSE06 single point, 4 runs (180 atoms): 464 to 622 s each on 16 vCPUs (AMD EPYC)."]}